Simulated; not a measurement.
{"formula": "Hf3Cu4Si2", "space_group": "P-62m", "property": "surface energy and work function", "of": {"face": "(1 0 -1 0)", "terminations": ["Cu, with Si at 0.47 Å beneath it as cut", "HfCu2, with Cu at 1.34 Å beneath it as cut"]}, "method": {"name": "r²SCAN on a slab", "program": "dft", "known_error": "In our r²SCAN tests, work functions were 0.2 eV too low on average and up to 0.7 (37 faces of 16 crystals), and five elements' mean surface energies within 21% of measurement; compounds' are untested."}, "notes": ["The surface stress is rough: in our test on one face of a metal, it went from 0.8 to 1.9 N/m with the mesh and the thickness.", "The cut breaks 20.2 Hf–Cu (2.59 to 3.00 Å), 16.1 Cu–Cu (2.51 to 2.68 Å), 8.1 Hf–Hf (3.27 Å), 8.1 Hf–Si (2.74 Å) and 4.0 Cu–Si (2.41 Å) bonds per nm², for the two new faces together.", "The slab's two sides differ, so its energy and stress are their means, and any pair of numbers is in the order of the terminations.", "The slab is bare and stoichiometric. A learned potential (PET-OMat) chose its cut and starting positions, from which r²SCAN relaxed it, with its middle held. A reconstruction may have been missed, and no other thickness was tried.", "The values leave out spin–orbit coupling."], "values": {"mean_surface_energy_J_per_m2": 2.28, "work_function_eV": [4.48, 3.76], "mean_tensile_surface_stress_averaged_over_directions_N_per_m": 1.7, "outer_atoms_move_out_from_slab_middle_A": [{"Cu": -0.18}, {"Cu": {"least": -0.15, "greatest": 0.08}, "Hf": -0.14}]}, "structure": {"cell": {"a": 6.264, "c": 3.958}, "sites": [["Hf", "3f", 0.4129, 0, 0], ["Cu", "1a", 0, 0, 0], ["Cu", "3g", 0.7533, 0, 0.5], ["Si", "2d", "1/3", "2/3", 0.5]], "relaxed_in": "r²SCAN", "starting_structure": "a calculated one from the Materials Project", "slab": {"atoms": 27, "thickness_A": 16.3, "surface_cell": {"a": 3.96, "b": 6.26, "gamma": 90.0}}}, "ground_state": {"method": "r²SCAN", "program": "dft", "energy_above_hull_meV_per_atom": 0, "magnetic_order": "none"}, "notes_on_the_results": {"notes": ["Another cut of this face gives 2.3 J/m², as the mean of its two sides."]}, "run_times": {"this_property": ["The learned potential PET-OMat, first guess at the structure, which DFT may not use (9 atoms): 10 s on 4 vCPUs (AMD EPYC).", "The learned potential PET-OMat, screening and relaxations of candidate slabs, 3 runs (at most 112 atoms): from 21 s (1 face) to 3.0 min (11 faces) on 16 vCPUs (AMD EPYC), summing to 4.3 min.", "r²SCAN relaxation in a fixed cell, 3 runs (cell with vacuum): from 26 s (27 atoms, 36 k-points, 5 steps) to 2.7 min (54 atoms, 30 k-points, 6 steps) on 16 vCPUs, summing to 5.5 min.", "r²SCAN relaxation in a fixed cell (27 atoms, 60 k-points, cell with vacuum, 4 steps): 8.7 min on 4 vCPUs (AMD EPYC 7R43).", "r²SCAN single point, 4 runs: from 23 s (27 atoms, 81 k-points, cell with vacuum) to 3.0 min (54 atoms, 70 k-points, cell with vacuum) on 16 vCPUs, summing to 6.8 min.", "r²SCAN single point, 3 runs (9 atoms): from 33 s (1,377 k-points) to 2.6 min (1,512 k-points) on 4 vCPUs, summing to 4.8 min.", "r²SCAN single point (27 atoms, 126 k-points, cell with vacuum): 5 s on one H100 GPU.", "Together these used 5.3 vCPU-hours and 5 s of an H100.", "These runs were for 4 cuts of its faces together."]}}